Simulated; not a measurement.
{"formula": "FrRb3H4", "space_group": "I4/mmm", "property": "refractive index and optical absorption", "method": {"name": "r²SCAN+rVV10 by independent particles, moved to HSE06's gap, without excitons, local fields, phonons or spin–orbit coupling", "program": "dft", "known_error": "In our tests on 54 crystals with direct gaps over 1.2 eV, it missed the refractive index measured below the gap by 3% on average, while Abbe numbers were about a quarter too high, and absorption near the edge was often only half the measured."}, "notes": ["The onsets share the error of HSE06's gap. In our tests on 150 semiconductors to which it gave 1 to 4 eV, HSE06 missed the measured gap by 0.3 eV on average, and was up to about 1 eV too narrow in ionic ones.", "Coordinates of k are in the reciprocal axes of the conventional cell.", "The remaining notes are on the crystal's structure and ground state.", "Nearly all the compounds of Fr from which the hull is built are copies of like elements' compounds, so a missing competing phase is likelier than usual.", "The gap in r²SCAN+rVV10 is typically 20 to 30% too narrow, by our tests."], "caution": "Some of these results are doubtful; see the notes after them.", "structure": {"cell": {"a": 6.103, "c": 12.134}, "sites": [["Fr", "2a", 0, 0, 0], ["Rb", "2b", 0, 0, 0.5], ["Rb", "4d", 0, 0.5, 0.25], ["H", "4c", 0, 0.5, 0], ["H", "4e", 0, 0, 0.2624]], "relaxed_in": "r²SCAN+rVV10", "starting_structure": "a guess, made by putting other elements into another crystal's structure, with its cell estimated from like compounds, by learned potentials and a fit to DFT's volumes"}, "values": {"refractive_index_at_long_wavelengths": 1.67, "electronic_permittivity": 2.78, "refractive_index_at_589_nm": 1.73, "refractive_index_at_589_nm_by_polarisation": {"across c": 1.73, "along c": 1.72}, "birefringence_at_long_wavelengths": 0.006, "birefringence_at_589_nm": 0.007, "abbe_number": 15, "onset_of_direct_absorption_at_1_per_μm_eV": 3.42, "onset_above_band_gap_eV": 0.18, "onset_of_direct_absorption_at_10_per_μm_eV": 3.9, "direct_absorption_at_589_nm_per_μm": 0, "efficiency_of_an_ideal_solar_cell_0.5_μm_thick_by_direct_absorption_percent": 1.9}, "ground_state": {"method": "r²SCAN+rVV10", "program": "dft", "energy_above_hull_meV_per_atom": 15, "magnetic_order": "none"}, "notes_on_the_results": {"notes": ["Every transition is moved up by 0.65 eV, which makes the least direct gap 3.24 eV, as in HSE06. That is also its band gap.", "The transition across r²SCAN+rVV10's least direct gap, at the zone-boundary point k = (0.5, 0.5, 0), is weak: its Kane energy 2|p|²/m is 0.41 eV, as a mean over polarisations (0.00 across c and 1.2 along c). The first transition at that point whose mean Kane energy is 1 eV or more lies 0.28 eV higher.", "Some polarisation reaches 1 per μm at 3.27 eV, and at 3.52 eV all of them do, a spread of 0.25 eV. By axis, it is first reached at 3.52 eV across c and 3.27 eV along c.", "Up to 10 eV, the mean ε₂, smoothed by 0.1 eV, has peaks of 2.2 at 5.0 eV, 2.9 at 6.7 eV, 2.6 at 8.1 eV and 1.1 at 9.5 eV.", "Spin–orbit coupling, which is left out, narrows the least direct gap by 0.08 eV, and may move the onsets by as much."]}, "run_times": {"this_property": ["HSE06 single point with band energies (8 atoms, 75 k-points, bands at 3 k-points): 12 s on 16 vCPUs (Intel Xeon).", "r²SCAN+rVV10 single point with independent-particle optics, 2 runs (8 atoms, 75 k-points): 16 s (1 k-point for the optics, 18 empty bands) and 36 s (41 empty bands, k·p interpolation between the k-points) on 4 vCPUs (AMD EPYC).", "Together these used 6.7 vCPU-minutes."]}}